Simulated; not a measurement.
{"formula": "MgCo2Al3", "space_group": "P4/mmm", "property": "orbital make-up of the electronic states", "method": {"name": "r²SCAN, with Löwdin's projections of the states", "program": "our DFT code", "known_error": "In our tests on 61 crystals, our DFT code and VASP agreed within 0.05 eV on a centre and 1 point on a share nine times in ten, but another choice of orbitals often changes a share by 10 to 60% of itself, and typically moves a centre by 0.1 eV, or by 0.3 for an early metal's d and 0.7 for a metal's p."}, "notes": ["Our DFT code projects the states on free atoms' orbitals, made orthogonal by Löwdin's method, and our own script averages over energy, so counts and shares are approximate.", "A shell's centre is the mean energy of the middle 80% of its filled states, over all its element's atoms, and its marks are the means around their 10% and 90% points. Its count includes its share of the bonds, so a formally empty shell has one too.", "Energies are from the Fermi level, and states are counted down to −12 eV, or −17 for Al 3p. A shell may have gaps between its marks, so its centre is a mean and needn't be a level. Weight in a distant band can pull a mark far out, and the centre too.", "Densities of states are of both spins, and are converged to about 5%, except beside narrow peaks and in dips. Those at the Fermi level are averaged over about 0.1 eV, so beside a steep edge they take in its tail.", "The rest of the states lies in shells that aren't named, such as most elements' outer s, or in no orbital, as between the atoms. Most metals' empty p shells aren't projected on, so their neighbours' counts and shares take in part of that weight.", "The remaining notes are on the crystal's structure and ground state.", "r²SCAN puts the magnetic metals Cr, Fe and Co too low in energy beside many of their compounds, so one that has been made can seem unstable, most of all where that element is among its competing phases.", "r²SCAN can give a metal moments that are too large, or that the real one lacks, and can choose the wrong order."], "values": {"filled_shells": {"Co 3d": {"electrons_per_atom": 8.1, "centre_eV": -1.93, "lower_mark_eV": -3.9, "upper_mark_eV": -0.8}, "Al 3p": {"electrons_per_atom": 2.5, "centre_eV": -3.98, "lower_mark_eV": -7.8, "upper_mark_eV": -1.1}}, "states_at_the_fermi_level_per_eV_per_atom": 0.33, "mean_states_per_eV_per_atom_in_ranges_from_the_fermi_level": {"−1.5 to 0 eV": 0.88, "−0.3 to 0 eV": 0.37, "0 to 0.3 eV": 0.29, "0 to 1.5 eV": 0.39}, "shares_at_the_fermi_level_percent": {"Co 3d": 41, "Al 3p": 39, "the rest": 21}, "states_at_the_fermi_level_per_eV_per_atom_of_its_element": {"Co 3d": 0.4, "Al 3p": 0.25}}, "structure": {"cell": {"a": 2.892, "c": 9.863}, "sites": [["Mg", "1a", 0, 0, 0], ["Co", "2g", 0, 0, 0.3539], ["Al", "1d", 0.5, 0.5, 0.5], ["Al", "2h", 0.5, 0.5, 0.2215]], "relaxed_in": "r²SCAN", "starting_structure": "a calculated one from the Alexandria database"}, "ground_state": {"method": "r²SCAN", "program": "our DFT code", "energy_above_hull_meV_per_atom": 77, "magnetic_order": "ferromagnetic"}, "notes_on_the_results": {"notes": ["Within 1.5 eV of the Fermi level the density of states, per eV and atom and averaged over about 0.1 eV, is highest (1.46) at −1.35 eV. It stays above half of that from −2.43 to −0.63 eV, which reaches beyond those 1.5 eV. Within 1.5 eV of the Fermi level it is lowest (0.24) at +0.45 eV."]}, "run_times": {"this_property": ["Our DFT code, r²SCAN single point with density of states (6 atoms, 576 k-points, 3,703-point k-mesh for the density of states, spin-polarised): 19 s on 16 vCPUs (AMD EPYC)."]}}